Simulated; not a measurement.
{"formula": "Mg2CdZnO4", "space_group": "I-42m", "property": "point defect", "of": {"defect": "Zn on Mg's site"}, "method": {"name": "r²SCAN supercell at one k-point, searched from several starting structures in PBEsol, corrected for its size, and set against HSE06's band edges", "program": "VASP 6.6.1, with our DFT code for the band edges and the permittivity, and pydefect 0.10.1 for the correction"}, "notes": ["Charges from +2 to −2 were calculated, in a supercell of 80 atoms whose images lie 10.4 Å apart. There, at one mean-value k-point, away from Γ, VASP relaxed 14 defect structures with PBEsol, and then, with r²SCAN, the best at each charge that the defect held. A relaxation stops, often at its first step in the second functional, once it is predicted to gain under 4 meV more in the first or 8 meV in the second, and that gain is counted. One that runs out of steps may have up to 50 meV left. The size correction (after Kumagai and Oba) uses a static permittivity of 7.2 to 7.5 by axis.", "An electron that might trap itself beside it wasn't sought. Only the nearest neighbours are listed, so longer bonds may be left out.", "The remaining notes are on the crystal's structure and ground state.", "The gap of an oxide of Zn, Cd, In or tetravalent Sn in r²SCAN is often half the real one."], "caution": "Some of these results are doubtful; see the notes after them.", "values": {"stable_charges": null, "transition_levels": null, "formation_energy_with_fermi_level_at_valence_band_top_eV": null, "formation_energy_with_fermi_level_in_mid_gap_eV": null}, "structure": {"cell": {"a": 4.707, "c": 9.241}, "sites": [["Mg", "4d", 0, 0.5, 0.25], ["Cd", "2a", 0, 0, 0], ["Zn", "2b", 0, 0, 0.5], ["O", "8i", 0.2304, 0.2304, 0.3649]], "relaxed_in": "r²SCAN", "starting_structure": "a calculated one from the Alexandria database"}, "ground_state": {"method": "r²SCAN", "program": "our DFT code", "energy_above_hull_meV_per_atom": 99, "magnetic_order": "none"}, "notes_on_the_results": {"notes": ["The band edges are HSE06's, by our DFT code, 3.0 eV apart. Aligned by the mean electrostatic potential, HSE06's valence-band top lies 0.83 eV below r²SCAN's, and its conduction-band bottom 0.26 eV above r²SCAN's, whose gap is 1.90 eV with the supercell's settings. Unless it is said below, a deep level stays put while those edges move, so its depth changes by that edge's shift.", "The defect's levels aren't settled, since the search for a trapped hole found only one that has at most a quarter of its orbital on any one atom, and whose depth this method can't give.", "What follows is what came out all the same, and none of it is settled. The states that are counted give no level in the gap.", "At a charge of 0, it has 4 O at 1.98 Å, where Mg had 4 O at 1.98 Å.", "Formation energy, not settled: −0.15 eV with the Fermi level in mid-gap (−0.15 eV at the valence-band top and −0.15 eV at the conduction-band bottom), under the conditions of growth that favour the defect most, with chemical potentials, counted from the elements at 0 K, of −2.17 eV for Zn and −4.85 eV for Mg, in equilibrium with solid MgO from the Materials Project and solid ZnO from the Materials Project. Where the energy is below zero, the defect would form until it had moved the Fermi level. These energies put the crystal 99 meV per atom above its competing phases of other formulas, so it is taken as level with them, which narrows the chemical potentials' range or fixes them.", "These further numbers aren't settled. At a charge of +1 the search for a trapped hole found one that is bound by 0.25 eV, but only 22% of it lies on its leading atom. The distortion that traps the hole costs 0.36 eV, so that its light would peak at 2.39 eV."], "on_the_method": {"known_error": "This sort of defect wasn't checked systematically, but donors' levels deeper than 0.1 eV were 0.4 eV from measured ones on average, and anion vacancies' 0.6 eV; formation energies were 0.5 eV off for Schottky and Frenkel pairs, nearly all in halides, and a like calculation of neutral oxygen vacancies was 0.8 eV off."}}, "run_times": {"this_property": ["Our DFT code, r²SCAN single point (8 atoms, 5×5×5 k-mesh): 4 s on 4 vCPUs (AMD EPYC 9R45).", "Our DFT code, HSE06 single point with band energies (8 atoms, 5×5×5 k-mesh, bands at 1 k-point): 26 s on 16 vCPUs (Intel Xeon).", "Our DFT code, r²SCAN single point with band energies (8 atoms, 6×6×6 k-mesh, bands at 4 k-points): 7 s on 4 vCPUs (Intel Xeon).", "Our DFT code, r²SCAN DFPT Γ-point phonons, permittivity and Born charges with their ground state (8 atoms, 128 k-points, further k-points of its own for the field's response): 39 s on 4 vCPUs (AMD EPYC).", "pydefect, finite-size charge corrections, 14 runs: 2 to 4 s each on 4 vCPUs, summing to 35 s.", "Its runs, timed or not, include those on the perfect crystal, and any on an element, but not those behind its hull of competing phases."]}}